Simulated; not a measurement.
{"formula": "Mn2Pt3Ga", "space_group": "C2/m", "property": "Bader charges", "method": {"name": "r²SCAN, with Bader's analysis of the density", "program": "our DFT code", "known_error": "In our tests on over 100 crystals, our DFT code's and VASP's mean charges of an element differed by 0.01 e in the median, and by about 0.3 e at most, in perchlorates, where our DFT code's match a calculation with all the electrons."}, "notes": ["Sites are numbered by element in the order of the structure's list, and are given only where an element's atoms differ by 0.05 e or more.", "A Bader charge is not an oxidation state: in a salt it's usually smaller, and in an alloy it also counts how the atoms share the space.", "Our own script averages the atoms' charges, and gives any maximum of the density on a bond between two like atoms of a non-metal or metalloid to those atoms.", "Electrons between the atoms, as in an electride, count as an atom's unless the density has a maximum there.", "The values leave out spin–orbit coupling.", "The remaining notes are on the crystal's structure and ground state.", "r²SCAN can give a metal moments that are too large, or that the real one lacks, and can choose the wrong order.", "r²SCAN's large moments on Mn made several metals' volumes over 5% too large in our tests."], "caution": "The crystal's structure or ground state is in some doubt; see the notes after the results.", "structure": {"cell": {"a": 8.305, "b": 4.017, "c": 10.829, "beta": 77.35}, "sites": [["Mn", "2a", 0, 0, 0], ["Mn", "2c", 0, 0, 0.5], ["Mn", "4i", 0.3394, 0, 0.1622], ["Pt", "4i", 0.0043, 0, 0.2523], ["Pt", "4i", 0.3309, 0, 0.9142], ["Pt", "4i", 0.3322, 0, 0.4156], ["Ga", "4i", 0.3301, 0, 0.6673]], "relaxed_in": "r²SCAN", "starting_structure": "a calculated one from the Alexandria database"}, "values": {"mean_charges_e": {"Mn": 0.97, "Pt": -0.89, "Ga": 0.74}, "charges_of_unlike_sites_e": {"Pt1": -0.88, "Pt2": -0.95, "Pt3": -0.86}, "mean_basin_volumes_Å3": {"Mn": 10.1, "Pt": 18.9, "Ga": 11.2}}, "ground_state": {"method": "r²SCAN", "program": "our DFT code", "energy_above_hull_meV_per_atom": 23, "magnetic_order": "ferrimagnetic"}, "notes_on_the_results": {"notes": ["The remaining notes are on the crystal's structure and ground state.", "The crystal's relaxation moved far from the starting structure.", "Against the structure on which the magnetic orders were first compared, the lowest one's relaxation strains the crystal by up to 12.1% and shifts atoms by up to 0.07 Å."]}, "run_times": {"this_property": ["Our DFT code, r²SCAN single point with Bader charges (24 atoms, 264 k-points, spin-polarised): 3.5 min on 16 vCPUs (Intel Xeon)."]}}